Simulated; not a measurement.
{"formula": "SrPb2Sb2", "space_group": "R-3m", "property": "Mössbauer parameters", "of": {"nucleus": "121Sb"}, "method": {"name": "r²SCAN+rVV10", "program": "dft", "known_error": "In our tests its isomer shifts missed 16 measured ones by 0.5 mm/s on average, and its quadrupole couplings missed 83 measured ones of various elements, three of them Sb's, by 10% in the median."}, "notes": ["The parameters are for atoms at rest. Velocities are for the γ ray of 37.13 keV. The coupling is eQVzz, for the ground level's tabulated quadrupole moment Q of −543 mb (Stone, IAEA, INDC(NDS)-0833, 2021).", "The isomer shift is against InSb, from the density at the nucleus by a straight line that is fitted to the measured shifts of 16 sites. In our tests that line put InSb itself at +0.47 mm/s, and not at zero. How well it ranks similar crystals hasn't been tested.", "Spin–orbit coupling is left out, which can move the gradients at and beside Pb and Sb. In our tests it moved some heavy elements' by next to nothing, and Bi's in Bi₂Se₃ by over half.", "The remaining notes are on the crystal's structure and ground state.", "The ground state's two gaps alone don't show whether spin–orbit coupling has inverted the bands."], "caution": "The crystal's structure or ground state is in some doubt; see the notes after the results.", "values": {"sites": {"Sb": {"isomer_shift_mm_per_s": 0.31, "quadrupole_coupling_mm_per_s": 3.56, "Vzz_1e21_V_per_m2": -8.13, "asymmetry": 0, "Vzz_axis": "along c"}}}, "structure": {"cell": {"a": 4.569, "c": 28.608}, "sites": [["Sr", "3a", 0, 0, 0], ["Pb", "6c", 0, 0, 0.209], ["Sb", "6c", 0, 0, 0.4052]], "relaxed_in": "r²SCAN+rVV10", "starting_structure": "a calculated one from the Alexandria database"}, "ground_state": {"method": "r²SCAN+rVV10", "program": "dft", "energy_above_hull_meV_per_atom": 0, "magnetic_order": "none"}, "notes_on_the_results": {"notes": ["By Löwdin's projections, Sb's valence shell holds 1.55 s and 3.67 p electrons, of which the p orbital along the axis of Vzz holds 1.29 electrons, and the two across it 1.19 each on average. These counts move charge from anions to cations, so they compare only between sites with like neighbours, and to about 0.03 electron. In our tests an imbalance of under 0.2 electron followed the gradient poorly. In a few test crystals an s electron was worth about −19 mm/s of shift, and a p electron +1.", "The remaining notes are on the crystal's structure and ground state.", "The ground state's bands, in r²SCAN+rVV10, touch or overlap only slightly, and that functional can close a real gap."]}, "run_times": {"this_property": ["r²SCAN+rVV10 single point with electric field gradients, 2 runs (5 atoms): 15 s (1,323 k-points) and 17 s (2,700 k-points) on 16 vCPUs (Intel Xeon).", "r²SCAN+rVV10 single point (5 atoms, 578 k-points): 33 s on 4 vCPUs (Intel Xeon).", "Together these used 11 vCPU-minutes."]}}